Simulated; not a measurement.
{"formula": "YTeBr", "space_group": "Pmmn", "property": "refractive index and optical absorption", "method": {"name": "r²SCAN+rVV10 by independent particles, moved to HSE06's gap, without excitons, local fields, phonons or spin–orbit coupling", "program": "dft", "known_error": "In our tests on 54 crystals with direct gaps over 1.2 eV, it missed the refractive index measured below the gap by 3% on average, while Abbe numbers were about a quarter too high, and absorption near the edge was often only half the measured."}, "notes": ["Local fields would lower the index and the absorption most for light polarised perpendicular to its layers. In our tests on four layered semiconductors, that index less the one within the layers was 0.2 to 0.6 too high, so a large birefringence may be half the real one, and a small one many times too small or of the wrong sign. If p, d or f levels of Te form a band edge, spin–orbit coupling mixes them, which can brighten a weak or forbidden transition, though not one that parity forbids, and can shrink the spread between polarisations.", "The onsets share the error of HSE06's gap. In our tests on 150 semiconductors to which it gave 1 to 4 eV, HSE06 missed the measured gap by 0.3 eV on average, and was up to about 1 eV too narrow in ionic ones.", "The remaining notes are on the crystal's structure and ground state.", "The gap in r²SCAN+rVV10 is typically 20 to 30% too narrow, by our tests.", "With spin–orbit coupling a gap in r²SCAN+rVV10 is usually too narrow, so it needn't be nearer the real one than the gap without."], "caution": "Some of these results are doubtful; see the notes after them.", "values": {"refractive_index_at_long_wavelengths": 2.39, "electronic_permittivity": 5.72, "refractive_index_at_589_nm": 2.63, "refractive_index_at_589_nm_by_polarisation": {"along a": 2.59, "along b": 2.89, "along c": 2.39}, "birefringence_at_long_wavelengths": 0.311, "birefringence_at_589_nm": 0.502, "abbe_number": null, "onset_of_direct_absorption_at_1_per_μm_eV": 2.78, "onset_above_band_gap_eV": 0.81, "onset_of_direct_absorption_at_10_per_μm_eV": 3.05, "direct_absorption_at_589_nm_per_μm": 0, "efficiency_of_an_ideal_solar_cell_0.5_μm_thick_by_direct_absorption_percent": 5.3}, "structure": {"origin_choice": 2, "cell": {"a": 4.213, "b": 6.079, "c": 8.118}, "sites": [["Y", "2a", 0.25, 0.25, 0.1492], ["Te", "2b", 0.25, 0.75, 0.1276], ["Br", "2b", 0.25, 0.75, 0.6211]], "relaxed_in": "r²SCAN+rVV10", "starting_structure": "a calculated one, made by putting other elements into a structure from the Materials Project or the Crystallography Open Database and relaxing it with the learned potential PET-OMat"}, "ground_state": {"method": "r²SCAN+rVV10", "program": "dft", "energy_above_hull_meV_per_atom": 17, "magnetic_order": "none"}, "notes_on_the_results": {"notes": ["Every transition is moved up by 0.40 eV, which makes the least direct gap 2.13 eV, as in HSE06. The band gap in HSE06 is 1.97 eV, and without phonons nothing is absorbed between the two.", "The transition across r²SCAN+rVV10's least direct gap, at Γ, is forbidden or nearly so: its Kane energy 2|p|²/m is under 0.01 eV. The first transition at that point whose mean Kane energy is 1 eV or more lies 0.69 eV higher.", "Direct absorption that is under 1 per μm, but can still matter in a thick piece, begins at the least direct gap of 2.13 eV.", "Some polarisation reaches 1 per μm at 2.77 eV, and at 3.22 eV all of them do, a spread of 0.46 eV. By axis, it is first reached at 2.88 eV along a, 2.77 eV along b and 3.22 eV along c.", "Up to 9 eV, the mean ε₂, smoothed by 0.1 eV, has peaks of 9.3 at 3.4 eV and 6.4 at 7.2 eV.", "The mean index rises by 0.2673 from 656 to 486 nm, for an Abbe number of 6.1, which doesn't count, since the crystal absorbs at or near those wavelengths.", "Sunlight (AM1.5G) offers 15.3 mA/cm² above the band gap of 1.97 eV, of which a film 500 nm thick on a mirror, with no reflection at its front, absorbs 3.5 by direct transitions. With only the radiative loss of a perfect absorber with that gap, a film's efficiency would be 5.3%.", "Spin–orbit coupling, which is left out, narrows the least direct gap by 0.15 eV, and may move the onsets by as much. The absorption at 589 nm could then be much stronger."]}, "run_times": {"this_property": ["HSE06 single point with band energies (6 atoms, 54 k-points, bands at 4 k-points): 16 s on 16 vCPUs (Intel Xeon).", "r²SCAN+rVV10 single point with independent-particle optics (6 atoms, 90 k-points, 45-point k-mesh for the optics, 81 bands, k·p interpolation between the k-points): 52 s on 4 vCPUs (Intel Xeon).", "r²SCAN+rVV10 single point with independent-particle optics (6 atoms, 90 k-points, 1 k-point for the optics, 23 empty bands): 19 s on 4 vCPUs (Intel Xeon).", "Together these used 9.0 vCPU-minutes."]}}